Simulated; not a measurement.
{"formula": "Cu5GaAl2", "space_group": "I4/mmm", "property": "electric field gradients and quadrupole couplings", "method": {"name": "r²SCAN", "program": "dft", "known_error": "In our tests on 74 crystals, 83 quadrupole couplings of various elements lay typically 10% from the measured ones, and within 25% four times in five, though small ones can be far off."}, "notes": ["The gradients are for atoms at rest. Vzz is the tensor's principal value of largest size. A coupling is the size of eQVzz/h, for the isotope's tabulated quadrupole moment Q (Stone, IAEA, INDC(NDS)-0833, 2021). A site's number counts its element's sites in the structure's order."], "caution": "Some of these results are doubtful; see the notes after them.", "values": {"sites": {"Cu1": {"Vzz_1e21_V_per_m2": -0.33, "asymmetry": 0.0, "Vzz_axis": "along c (towards a neighbouring Al)", "isotope": "63Cu", "quadrupole_coupling_size_MHz": 1.78, "highest_NQR_line_MHz": 0.888}, "Cu2": {"Vzz_1e21_V_per_m2": 2.04, "asymmetry": 0.12, "Vzz_axis": "at right angles to c", "isotope": "63Cu", "quadrupole_coupling_size_MHz": 10.9, "highest_NQR_line_MHz": 5.44}, "Ga": {"Vzz_1e21_V_per_m2": 0.73, "asymmetry": 0.0, "isotope": "69Ga", "quadrupole_coupling_size_MHz": 3.02, "highest_NQR_line_MHz": 1.51}, "Al": {"Vzz_1e21_V_per_m2": -0.32, "asymmetry": 0.0, "isotope": "27Al", "quadrupole_coupling_size_MHz": 1.13, "highest_NQR_line_MHz": 0.339}}}, "structure": {"cell": {"a": 4.213, "c": 11.266}, "sites": [["Cu", "2a", 0, 0, 0], ["Cu", "8g", 0, 0.5, 0.1244], ["Ga", "2b", 0, 0, 0.5], ["Al", "4e", 0, 0, 0.2454]], "relaxed_in": "r²SCAN", "starting_structure": "a calculated one from the Alexandria database"}, "ground_state": {"method": "r²SCAN", "program": "dft", "energy_above_hull_meV_per_atom": 41, "magnetic_order": "none"}, "notes_on_the_results": {"notes": ["At Cu1, a coarser mesh of k-points changes the gradient by 12%.", "By Löwdin's projections, Cu1's d orbitals hold 9.78 electrons, and dxy + dx²−y² − (dxz + dyz)/2 − dz² is +0.02, with z along the axis of Vzz; Cu2's d orbitals hold 9.73 electrons, and dxy + dx²−y² − (dxz + dyz)/2 − dz² is +0.02, with z along the axis of Vzz. These counts move charge from anions to cations, so they compare only between sites with like neighbours, and to about 0.03 electron. A positive imbalance makes Vzz more positive, but uneven p orbitals, which aren't counted, often outweigh it.", "At Ga and Al, a coarser mesh of k-points may change the gradient by up to a quarter, or by 0.04 × 10²¹ V/m² where it is small."]}, "run_times": {"this_property": ["r²SCAN single point with electric field gradients (8 atoms, 4,000 k-points): 8 s on 16 vCPUs (AMD EPYC).", "r²SCAN single point with electric field gradients (8 atoms, 1,944 k-points): 33 s on 4 vCPUs (AMD EPYC).", "r²SCAN single point (8 atoms, 864 k-points): 18 s on 4 vCPUs (AMD EPYC).", "Together these used 5.5 vCPU-minutes."]}}